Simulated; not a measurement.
{"formula": "Pd3Sn2Ge", "space_group": "P2_1/m", "property": "electric field gradients and quadrupole couplings", "method": {"name": "r²SCAN", "program": "our DFT code", "known_error": "In our tests on 74 crystals, 83 quadrupole couplings of various elements lay typically 10% from the measured ones, and within 25% four times in five, though small ones can be far off."}, "notes": ["The gradients are for atoms at rest. Vzz is the tensor's principal value of largest size. A coupling is the size of eQVzz/h, for the isotope's tabulated quadrupole moment Q (Stone, IAEA, INDC(NDS)-0833, 2021). A site's number counts its element's sites in the structure's order.", "Spin–orbit coupling is left out, which can move the gradients at and beside Sn. In our tests it moved some heavy elements' by next to nothing, and Bi's in Bi₂Se₃ by over half."], "caution": "Some of these results are doubtful; see the notes after them.", "values": {"sites": {"Pd1": {"Vzz_1e21_V_per_m2": -4.01, "asymmetry": 0.26, "isotope": "105Pd", "quadrupole_coupling_size_MHz": 64.1, "highest_NQR_line_MHz": 19.0}, "Pd2": {"Vzz_1e21_V_per_m2": -2.23, "asymmetry": 0.15, "isotope": "105Pd", "quadrupole_coupling_size_MHz": 35.7, "highest_NQR_line_MHz": 10.6}, "Pd3": {"Vzz_1e21_V_per_m2": 3.69, "asymmetry": 0.28, "isotope": "105Pd", "quadrupole_coupling_size_MHz": 58.9, "highest_NQR_line_MHz": 17.4}, "Sn1": {"Vzz_1e21_V_per_m2": -7.75, "asymmetry": 0.39}, "Sn2": {"Vzz_1e21_V_per_m2": -9.65, "asymmetry": 0.08}, "Ge": {"Vzz_1e21_V_per_m2": -6.11, "asymmetry": 0.2, "Vzz_axis": "towards a neighbouring Pd", "isotope": "73Ge", "quadrupole_coupling_size_MHz": 29.0, "highest_NQR_line_MHz": 4.81}}}, "structure": {"cell": {"a": 6.422, "b": 3.59, "c": 9.811, "beta": 102.46}, "sites": [["Pd", "2e", 0.0844, 0.25, 0.1929], ["Pd", "2e", 0.2779, 0.25, 0.8199], ["Pd", "2e", 0.2938, 0.25, 0.5022], ["Sn", "2e", 0.5115, 0.25, 0.2985], ["Sn", "2e", 0.7299, 0.25, 0.9657], ["Ge", "2e", 0.9617, 0.25, 0.6183]], "relaxed_in": "r²SCAN", "starting_structure": "a calculated one from the Alexandria database"}, "ground_state": {"method": "r²SCAN", "program": "our DFT code", "energy_above_hull_meV_per_atom": 63, "magnetic_order": "none"}, "notes_on_the_results": {"notes": ["By Löwdin's projections, Ge's p orbital along the axis of Vzz holds 0.95 electrons, and the two across it 0.85 each on average. These counts move charge from anions to cations, so they compare only between sites with like neighbours, and to about 0.03 electron. In our tests an imbalance of under 0.2 electron followed the gradient poorly.", "The gradient at Pd1, Pd2 and Pd3 is what is left of large parts that cancel. In our repeats of gradients over 0.3 × 10²¹ V/m² that passed our other checks, our DFT code's and VASP's sizes differed by over a quarter at 3 of 36 sites of Pd and 12 of 55 of Pt.", "At Pd1, Pd2, Pd3, Sn1 and Sn2, a coarser mesh of k-points may change the gradient by up to a quarter, or by 0.04 × 10²¹ V/m² where it is small."]}, "run_times": {"this_property": ["Our DFT code, r²SCAN single point with electric field gradients, 2 runs (12 atoms): 20 s (392 k-points) and 47 s (840 k-points) on 16 vCPUs (Intel Xeon).", "Our DFT code, r²SCAN single point (12 atoms, 392 k-points): 14 s on 16 vCPUs (AMD EPYC).", "Together these used 22 vCPU-minutes."]}}